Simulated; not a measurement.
{"material": "amorphous Zr₆₃Al₂₂Cu₁₅", "nominal_atomic_percent": {"Al": 22.0, "Cu": 15.0, "Zr": 63.0}, "how_its_cells_were_made": "The learned potential PET-MAD-S 1.6 cooled 6 melts of about 100 atoms (starting temperature 2200 to 2400 K) at 24 to 26 K/ps, with its pressure corrected to DFT's, to 45% of their starting temperature, and then to 300 K in a few ps. VASP, in r²SCAN at one k-point, without spin, then relaxed each glass's atoms and volume at 0 K. So fast a quench leaves more disorder than a real glass has, and the composition may really crystallise or unmix.", "cell": "Number 4 of 6. One cell's values scatter about the glass's.", "atoms_in_the_cell": {"Al": 23, "Cu": 15, "Zr": 64}, "structure": {"method": "A learned potential's quench, relaxed in r²SCAN by VASP.", "cubic_cell_side_angstrom": 12.662, "positions_angstrom": {"Al": [[5.26, 8.92, 4.18], [9.7, 10.54, 10.47], [9.67, 3.46, 1.27], [6.62, 6.8, 10.62], [5.63, 12.35, 8.98], [7.93, 10.58, 12.62], [4.43, 8.1, 8.49], [5.45, 1.28, 4.16], [12.4, 8.14, 3.0], [3.75, 6.65, 3.84], [1.17, 11.72, 9.47], [1.01, 3.06, 10.06], [8.08, 11.02, 8.42], [11.6, 6.7, 7.33], [6.37, 8.18, 0.1], [4.6, 12.66, 6.59], [2.79, 11.54, 1.36], [10.28, 7.61, 1.59], [7.63, 8.38, 5.55], [11.67, 12.49, 5.26], [3.19, 4.55, 9.08], [12.34, 0.25, 1.13], [9.74, 1.16, 8.72]], "Cu": [[1.34, 3.85, 4.23], [6.9, 0.49, 1.97], [8.01, 4.98, 11.35], [8.55, 11.25, 2.34], [6.16, 12.47, 12.4], [5.12, 7.67, 2.07], [5.37, 7.42, 6.25], [5.04, 1.45, 10.8], [1.1, 9.82, 7.87], [5.63, 4.39, 10.59], [3.55, 10.88, 8.37], [0.35, 1.92, 5.5], [10.73, 12.15, 2.96], [7.1, 8.08, 8.38], [10.44, 9.68, 3.29]], "Zr": [[11.19, 4.06, 8.86], [7.94, 0.26, 10.61], [5.13, 5.23, 0.87], [1.66, 12.02, 6.35], [3.69, 5.11, 6.24], [1.09, 6.48, 4.91], [5.54, 10.62, 1.58], [2.5, 8.85, 2.69], [4.4, 1.32, 1.31], [6.93, 2.68, 12.37], [9.02, 8.05, 11.66], [2.25, 9.02, 10.11], [3.82, 11.69, 11.23], [5.13, 2.57, 8.23], [2.2, 6.04, 1.22], [0.78, 10.63, 12.22], [11.53, 0.24, 10.96], [4.11, 3.82, 3.4], [0.77, 5.81, 10.62], [8.09, 5.88, 1.18], [9.38, 0.69, 0.72], [1.03, 4.0, 7.26], [9.22, 10.85, 5.48], [9.19, 4.49, 3.87], [5.82, 10.11, 6.95], [3.08, 2.18, 5.71], [9.67, 2.76, 11.13], [7.8, 8.67, 2.56], [10.1, 7.31, 4.58], [7.46, 0.63, 6.83], [10.79, 5.74, 12.06], [12.53, 1.35, 8.11], [3.76, 6.54, 11.01], [7.83, 3.27, 8.94], [6.53, 5.99, 4.15], [8.65, 1.06, 3.94], [11.53, 4.65, 5.32], [2.88, 1.26, 8.8], [3.39, 3.44, 11.71], [11.58, 2.21, 3.19], [5.95, 5.57, 8.14], [1.75, 3.1, 1.62], [0.31, 8.02, 0.1], [1.8, 0.87, 3.24], [3.55, 8.92, 0.0], [3.68, 11.43, 4.15], [10.06, 2.22, 6.18], [11.85, 8.7, 9.88], [9.39, 6.29, 9.42], [11.92, 5.26, 2.28], [0.46, 10.9, 3.15], [8.73, 5.71, 6.71], [6.61, 3.45, 5.79], [12.22, 9.33, 5.84], [1.8, 0.93, 11.93], [2.89, 8.85, 5.92], [1.8, 6.92, 8.01], [12.21, 3.03, 12.54], [6.92, 3.31, 2.59], [6.7, 11.41, 4.25], [10.72, 10.36, 0.59], [9.63, 8.75, 7.72], [6.03, 9.75, 10.38], [11.11, 11.41, 8.04]]}}, "density": {"method": "The volume that VASP's r²SCAN gave after the learned potential's quench.", "known_error": "Against 31 measured amorphous metals it was 3% high on average, and its root-mean-square error in a change was 9%.", "g_per_cm3": 6.06}, "resistivity": {"method": "Calculated by the Kubo–Greenwood formula, in r²SCAN without spin, by our plane-wave PAW DFT code, at 500 eV on a shifted 3×3×3 mesh. The formula's delta function is broadened to a half-width of 0.1 eV at 1/e of its height. The conductivity is averaged over the axes. The structure is VASP's relaxed one, with no thermal motion, so the temperature enters only by the Fermi function. Spin–orbit coupling, localisation beyond the cell, and a real sample's impurities, voids and surfaces are left out.", "known_error": "It narrowly missed our bar on 93 measured amorphous metals with under 40% of Mn, Fe and Co. It was about 10% low on average, and the root-mean-square error of the logarithm was 26% (32% among films), against 53% for one constant. By a split made afterwards, the 71 that are based on transition metals give 21% against 28%, with 83% of clearly different pairs in the right order, where our bar is 85%. All ten that measure over 300 µΩ cm came out at 0.4 to 0.7 of that. Only one of the 93 held nitrogen, and none was a boride or phosphide of an early transition metal.", "cautions": ["Some of these results are doubtful; see the notes after them."], "at_300_k_microohm_cm": 174.0, "at_other_broadenings_microohm_cm": {"0.05 eV": 183.0, "0.2 eV": 167.0, "0.4 eV": 162.0}, "notes_on_the_results": {"cautions": ["In this cell, the program found no broadening at which the conductivity is level at 300 K.", "Among the checked alloys that were calculated at 100 to 200 µΩ cm, one constant did as well as this method (22%), so a small difference from another such alloy may not be real."]}}, "density_of_states": {"method": "Our sums over the same levels, in r²SCAN without spin, by our plane-wave PAW DFT code, each broadened by exp(−x²/s²) with s = 0.15 eV, and counting both spins.", "known_error": "It wasn't checked against measurements. A measured Sommerfeld coefficient is larger than the bare one, by the electrons' coupling to vibrations and spins.", "at_the_fermi_level_per_ev_and_atom": 0.84}, "run_times": ["r²SCAN ground state and Kubo–Greenwood sums in our DFT code (102 atoms): 271 s on 16 vCPUs (AMD EPYC)."]}